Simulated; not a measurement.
{"formula": "Zr2FePtSb2", "space_group": "I-42d", "property": "band gap", "method": {"name": "HSE06, without phonons or spin–orbit coupling, but for the values that name the coupling", "program": "dft", "known_error": "In our tests on eight compounds of Cr, Fe, Co or Ni without moments, HSE06's gap was always wider than the measured one, by 0.5 to 2.3 eV, about as much as it lay above plain r²SCAN's."}, "notes": ["HSE06's band edges were sought on its k-mesh, at points where the ground state's bands lie at or near their edges, and where its own levels pointed to a narrower gap. So a place that symmetry doesn't fix is usually taken from those bands, and is only rough.", "The change that spin–orbit coupling makes to the gap is from HSE06 made self-consistent with it.", "Coordinates of k are in the reciprocal axes of the conventional cell."], "structure": {"cell": {"a": 6.256, "c": 12.384}, "sites": [["Zr", "8d", 0.2398, 0.25, 0.125], ["Fe", "4a", 0, 0, 0], ["Pt", "4b", 0, 0, 0.5], ["Sb", "8d", 0.7682, 0.25, 0.125]], "relaxed_in": "r²SCAN", "starting_structure": "a calculated one from the Open Quantum Materials Database"}, "values": {"band_gap_eV": 1.54, "gap_type": "indirect", "valence_top_at": "zone-boundary point k = (0.5, 0.5, 0)", "conduction_bottom_at": "near k = (0, 0, 0.93)", "least_direct_gap_eV": 1.75, "least_direct_gap_at": "Γ", "band_gap_with_spin_orbit_eV": 1.55, "least_direct_gap_with_spin_orbit_eV": 1.7}, "ground_state": {"method": "r²SCAN", "program": "dft", "energy_above_hull_meV_per_atom": 0, "band_gap_eV": 1.2, "band_gap_with_spin_orbit_eV": 1.18, "magnetic_order": "none"}, "run_times": {"this_property": ["HSE06 single point with band energies, 2 runs (12 atoms): 22 s (16 k-points, bands at 1 k-point) and 63 s (75 k-points, bands at 6 k-points) on 16 vCPUs (AMD EPYC).", "HSE06+SOC single point with band energies (12 atoms, 16 k-points, bands at 1 k-point): 2.9 min on 16 vCPUs (AMD EPYC).", "Together these used 70 vCPU-minutes."]}}